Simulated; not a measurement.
{"formula": "Sr3V2O7", "space_group": "I4/mmm", "property": "a calculation that gave no result", "of": {"calculation": "a core-hole calculation", "settings": {"element": "Sr", "functional": "hse06"}}, "method": {"name": "a core-hole calculation in HSE06, for the crystal as relaxed in r²SCAN+U (U = 1 eV on V)", "program": "dft"}, "notes": ["The remaining notes are on the crystal's structure and ground state.", "The measured crystal that matches it was made under high pressure, and may be only metastable at normal pressure.", "r²SCAN+U can choose the wrong magnetic order, or give one to a crystal that really has none.", "A U can give moments to a compound with one d electron that really has none, as it does the metal SrVO₃, and VO₂, whose ions really pair."], "caution": "The crystal's structure or ground state is in some doubt; see the notes after the results.", "structure": {"cell": {"a": 3.917, "c": 19.705}, "sites": [["Sr", "2a", 0, 0, 0], ["Sr", "4e", 0, 0, 0.1803], ["V", "4e", 0, 0, 0.4025], ["O", "2b", 0, 0, 0.5], ["O", "4e", 0, 0, 0.3083], ["O", "8g", 0, 0.5, 0.0953]], "relaxed_in": "r²SCAN+U (U = 1 eV on V)", "starting_structure": "a measured one from the Crystallography Open Database"}, "ground_state": {"method": "r²SCAN+U", "program": "dft", "energy_above_hull_meV_per_atom": 7, "magnetic_order": "antiferromagnetic", "kind_of_order_is_decided_in_this_method": false}, "notes_on_the_results": {"notes": ["The electrons did not reach self-consistency.", "The remaining notes are on the crystal's structure and ground state.", "The magnetic order is undecided, since a last start reached a state below the one that is given, and no other orders were tried there.", "Against the structure on which the magnetic orders were first compared, the lowest one's relaxation strains the crystal by up to 1.9% and shifts atoms by up to 0.07 Å.", "Relaxed from bonds that are long and short in turn from ion to ion, which the starting structure's symmetry forbids, the crystal reaches a state with parallel spins that lies 43 meV per V below the state that is given, with a gap of about 0.6 eV. That shifts atoms by up to 0.07 Å, and the gain includes any tilts or other moves that come with it. So it would distort, and the values are the undistorted crystal's."]}, "run_times": {"this_calculation": ["HSE06 single point (24 atoms, 32 k-points, spin-polarised): 17 min on 16 vCPUs (AMD EPYC).", "PBEsol+U DFPT permittivity and Born charges with their ground state (24 atoms, 160 k-points, 640-point k-mesh for the field's response in a reduced basis, spin-polarised): 7.4 min on 32 vCPUs (AMD EPYC).", "pydefect, image-charge correction: 1 s on 4 vCPUs (AMD EPYC).", "HSE06 ΔSCF core-level binding energy from a ground state and a core-hole run, with its SCF unconverged (96 atoms, 8 k-points, spin-polarised): 3.8 h on 32 vCPUs (AMD EPYC).", "Together these used 129 vCPU-hours."]}}